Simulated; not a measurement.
{"formula": "Ag3PS4", "space_group": "Pmn2_1", "property": "point defect", "of": {"defect": "Ni on Ag's site", "site": ["Ag", "4b", 0.2245, 0.3006, 0.4476]}, "method": {"name": "HSE06 supercell at one k-point, with the atoms held where r²SCAN left them after a search in PBEsol, and corrected for its size", "program": "VASP 6.6.1, with our DFT code for the band gap and the permittivities, and pydefect 0.10.1 for the correction", "known_error": "Twelve levels of V to Ni in five semiconductors, none an oxide or halide, lay 0.2 eV too near the valence band on average and up to 0.75."}, "notes": ["Where Ni has a partly filled d or f shell, its levels are less sure, since its structures and spins are r²SCAN's, and a hybrid too can misplace such a shell.", "The remaining notes are on the crystal's structure and ground state.", "r²SCAN puts Cu's and Ag's filled d levels too high, so such a compound's gap is typically 0.6 to 1.1 eV too narrow, and can close."], "caution": "Some of these results are doubtful; see the notes after them.", "values": {"host_band_gap_eV": 2.24, "stable_charges": [1, 0], "transition_levels": [{"charges": "+1/0", "above_valence_band_eV": 0.61, "below_conduction_band_eV": 1.63}]}, "structure": {"cell": {"a": 7.64, "b": 6.902, "c": 6.518}, "sites": [["Ag", "2a", 0, 0.1469, 0], ["Ag", "4b", 0.2245, 0.3006, 0.4476], ["P", "2a", 0, 0.806, 0.4711], ["S", "2a", 0, 0.0776, 0.6022], ["S", "2a", 0, 0.8084, 0.157], ["S", "4b", 0.2202, 0.6577, 0.5694]], "relaxed_in": "r²SCAN", "starting_structure": "a measured one from the Crystallography Open Database"}, "ground_state": {"method": "r²SCAN", "program": "our DFT code", "energy_above_hull_meV_per_atom": 0, "magnetic_order": "none"}, "notes_on_the_results": {"notes": ["Charges from +3 to −1 were calculated, in a supercell of 48 atoms whose images lie 9.5 Å apart. There, at one mean-value k-point, away from Γ, VASP relaxed 22 defect structures with PBEsol, and then, with r²SCAN, the best at each charge that the defect held. A relaxation stops, often at its first step in the second functional, once it is predicted to gain under 4 meV more in the first or 8 meV in the second, and that gain is counted. One that runs out of steps may have up to 50 meV left. The size correction (after Kumagai and Oba) uses a static permittivity of 8.8 to 9.7 by axis. Of two sites it is on the one that is lowest at a charge of +1, by 0.17 eV in PBEsol. Its other charges were started only there, and on another site its levels may differ.", "VASP then ran HSE06 on three of the defect's structures and on the perfect cell, with the atoms held. Those are the states that were stable in r²SCAN or might become so, and the hybrid hasn't tested any other charge. The valence-band top is the perfect cell's highest level, moved by r²SCAN's step from its k-point to the true top, and the gap of 2.2 eV is HSE06's by our DFT code.", "As the Fermi level rises through the gap, the defect's charge goes from +1 to 0. (+1/0) lies 0.61 eV above the valence-band top and 1.63 eV below the conduction-band bottom. No negative state was found to be stable in the gap (though the crossing (0/−1) lies only 0.34 eV inside the conduction band).", "Counting from the valence-band top, the study from r²SCAN's energies, in the same gap, has (+1/0) at 0.67 eV; (0/−1) at 1.83 eV.", "At a charge of +1, with two unpaired electrons and 85% of the atoms' spin on one Ni, it has 4 S at 2.29 to 2.40 Å, where Ag had 4 S at 2.52 to 2.62 Å, and lies 0.3 Å off the site. At a charge of 0, with one unpaired electron and 94% of the atoms' spin on one Ni, it has 4 S at 2.28 to 2.37 Å, where Ag had 4 S at 2.52 to 2.62 Å.", "Places off the site weren't searched at a charge of +1, and so small an ion may lie lower at one. Only the nearest neighbours are listed, so longer bonds may be left out."]}, "run_times": {"this_property": ["Our DFT code, r²SCAN single point (16 atoms, 36 k-points): 15 s on 4 vCPUs (AMD EPYC).", "Our DFT code, HSE06 single point (16 atoms, 36 k-points): 75 s on 16 vCPUs (AMD EPYC).", "Our DFT code, r²SCAN single point with band energies (16 atoms, 54 k-points, bands at 4 k-points): 18 s on 4 vCPUs (AMD EPYC).", "Our DFT code, r²SCAN DFPT Γ-point phonons, permittivity and Born charges with their ground state (16 atoms, 48 k-points, further k-points of its own for the field's response): 1.9 min on 16 vCPUs (AMD EPYC).", "pydefect, finite-size charge corrections, 24 runs: 2 to 3 s each on 4 vCPUs, summing to 53 s.", "Its runs, timed or not, include those on the perfect crystal, and the semilocal search for the defect's structures."]}}